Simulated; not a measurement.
{"material": "amorphous B₆₇Ca₃₃ oxide", "nominal_atomic_percent": {"B": 28.69, "Ca": 14.13, "O": 57.17}, "how_its_cells_were_made": "The learned potential PET-MAD-S 1.6 cooled 6 melts of about 99 atoms (starting temperature 2500 to 2900 K) at 68 to 80 K/ps, with its pressure corrected to DFT's, to 45% of their starting temperature, and then to 300 K in a few ps. VASP, in r²SCAN+rVV10 without spin, then relaxed each glass's atoms and volume at 0 K. Springs kept the hot anions from pairing. So fast a quench leaves more disorder than a real glass has, and the composition may really crystallise or unmix.", "cells": 6, "density": {"method": "The volume that VASP's r²SCAN+rVV10 gave after the learned potential's quench.", "known_error": "It was 4% from the measured density (root mean square) in 45 oxide glasses and dense films.", "g_per_cm3": 2.6}, "thermal_conductivity": {"method": "Calculated by the harmonic theory of Allen and Feldman, in r²SCAN+rVV10 without spin, by our plane-wave PAW DFT code. That relaxed each cell's atoms again at its volume, to 0.003 eV/Å, and found its force constants by perturbation theory, at 500 eV and Γ. They were interpolated to 4×4×4 wavevectors, with the long-ranged forces of the Born charges. A mode's diffusivity sums its couplings to the others by the heat flux, and we gave that sum's delta function a Gaussian's standard deviation of 1.7 meV, which is four spacings of the lower half of the modes. The modes have Bose–Einstein statistics, and the structure is frozen at every temperature. Anharmonicity, the long free paths of sound waves, any electrons' heat and a film's interfaces are left out.", "known_error": "It usually reads low, and it failed its check on films. For about 55 bulk oxide glasses at room temperature, it gave a median 0.8 of the measured value, and 0.65 to 1.1 for eight in ten. About a quarter of those were measured as diffusivities, which we multiplied by our own heat capacities. For 19 oxide and nitride films the median was 0.8 too, but that range was 0.5 to 1.6, and it predicted the changes between one laboratory's films no better than assuming none. In–Zn and In–Ga–Zn oxides read 0.45 to 0.75, and no oxide of Hf or Zr could be checked. Other temperatures are nearly unchecked, and the cold values can be much lower still, as Si₃N₄'s was at 100 K.", "numerical_tests": "In tests on three to fourteen oxide cells each, other k-points, a higher cutoff or HSE06 moved the value at 300 K by under 2%. Twice the atoms moved Al₂O₃'s by 2%, and SiO₂'s by −1 ± 8%. VASP's force constants, with our own sum, agreed within 3% in two cells.", "cautions": ["Some of these results are doubtful; see the notes after them."], "at_300_k_w_per_m_k": 0.739, "its_standard_error_over_the_cells": 0.01, "by_cell_at_300_k_w_per_m_k": {"1": 0.769, "2": 0.699, "3": 0.769, "4": 0.762, "5": 0.692, "6": 0.743}, "thermal_diffusivity_at_300_k_mm2_per_s": 0.35, "by_temperature_w_per_m_k": {"100 K": 0.415, "150 K": 0.547, "200 K": 0.631, "250 K": 0.692, "300 K": 0.739, "400 K": 0.808, "500 K": 0.856, "600 K": 0.89}, "notes_on_the_results": {"cautions": ["In cells 1 and 5, some interpolated modes away from Γ are imaginary, and are left out."]}}, "minimum_thermal_conductivity": {"method": "Cahill and Pohl's formula, for comparison, with the speeds of sound from Voigt's averages of VASP's r²SCAN+rVV10 elastic constants. For those a learned potential proposed how the ions follow a strain.", "known_error": "For about 75 oxides and nitrides, the value at 300 K was a median 1.0 times the measured one, and 0.7 to 1.6 for eight in ten. Such cells' Young's moduli average about a fifth under the measured ones, so the speeds are probably a tenth low.", "longitudinal_and_transverse_speeds_km_per_s": [6.06, 3.17], "at_300_k_w_per_m_k": 1.1, "at_high_temperature_w_per_m_k": 1.4}, "thermodynamics": {"method": "Our harmonic sums over the same r²SCAN+rVV10 modes of our DFT code, at constant volume.", "known_error": "They weren't checked against measurements. They leave out anharmonicity, expansion, the glass transition and the configurational entropy.", "heat_capacity_j_per_g_k": {"100 K": 0.316, "150 K": 0.476, "200 K": 0.607, "250 K": 0.718, "300 K": 0.811, "400 K": 0.957, "500 K": 1.06, "600 K": 1.14}, "vibrational_entropy_at_300_k_j_per_k_and_mole_of_atoms": 14.4, "zero_point_energy_mev_per_atom": 110.0}, "vibrations": {"method": "Our sums over the same harmonic r²SCAN+rVV10 modes and Allen–Feldman diffusivities of our DFT code, with the cells pooled. A participation ratio is 1 where all atoms share a mode's energy equally.", "known_error": "They weren't checked against measurements. In four cells of various glasses, VASP's wavenumbers agreed within about 5 cm⁻¹ (root mean square). So small a cell describes the lowest band poorly, and overstates a localised mode's participation ratio.", "columns": ["per cent of the modes", "their mean diffusivity in mm²/s", "per cent of the conductivity at 300 K", "their mean participation ratio at Γ", "per cent of the infrared intensity at Γ, by the Born charges of every cell"], "by_wavenumber_per_cm": {"0 to 100": [5.5, 0.763, 20.3, 0.33, 0.4], "100 to 200": [14.7, 0.503, 34.7, 0.35, 2.3], "200 to 300": [13.8, 0.363, 21.9, 0.32, 5.4], "300 to 400": [9.3, 0.253, 9.3, 0.31, 4.2], "400 to 500": [6.6, 0.14, 3.1, 0.28, 1.3], "500 to 600": [7.0, 0.155, 3.1, 0.3, 2.2], "600 to 700": [8.0, 0.157, 2.9, 0.28, 4.0], "700 to 800": [7.3, 0.12, 1.7, 0.21, 4.1], "800 to 900": [3.9, 0.146, 0.8, 0.2, 5.8], "900 to 1000": [4.2, 0.143, 0.7, 0.18, 7.8], "1000 to 1100": [3.7, 0.154, 0.5, 0.15, 11.2], "1100 to 1200": [3.5, 0.19, 0.4, 0.14, 13.3], "1200 to 1300": [3.7, 0.172, 0.3, 0.11, 8.9], "1300 to 1400": [3.2, 0.131, 0.1, 0.08, 11.3], "1400 to 1500": [4.1, 0.232, 0.2, 0.1, 14.8], "1500 to 1600": [1.3, 0.205, 0.0, 0.07, 3.0]}}, "dielectric_response": {"method": "Perturbation theory in r²SCAN+rVV10 by our DFT code, on a shifted 2×2×2 mesh, with the ions' part from the harmonic modes at Γ. One soft mode can dominate that part in a cell, so these are medians over every cell.", "known_error": "These weren't themselves checked against measurements. In 356 oxide cells both constants were a median 2% above those of a method in VASP, whose static constant erred by about 25% against measured oxides. That one was 1.6 to 1.8 times too high for five of nine films with much La or Zr, and only 0.4 to 0.6 of the four highest measured constants, those of Nb₂O₅, SrTa₂O₆, LaLuO₃ and a bismuth borate.", "electronic_dielectric_constant": 2.64, "static_dielectric_constant": 7.81, "mean_born_charges_e": {"B": 2.2, "Ca": 2.39, "O": -1.69}}, "run_times": ["r²SCAN+rVV10 relaxation, perturbation theory with a field and Allen–Feldman sums in our DFT code, 6 runs (98 to 103 atoms): 282 to 477 s each on 16 vCPUs (AMD EPYC)."]}